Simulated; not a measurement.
{"formula": "BiSbTe2S", "space_group": "R3m", "property": "Raman spectrum", "method": {"name": "harmonic modes at Γ, from force constants by displacements in r²SCAN+rVV10, and Born charges and Raman tensors by perturbation theory in r²SCAN, with Placzek's formula for a powder's areas at 532 nm and 300 K, off resonance", "program": "The DFT code, with our own scripts for the modes, their symmetries and their areas", "known_error": "In our tests on 40 insulators, half of 110 measured Raman lines were met within 1.4%, and nine in ten within 7%."}, "notes": ["Strongest means of largest area. Widths aren't calculated, and a narrow line may stand taller.", "Only a few kinds of bond are examined in naming a mode's motion, so it may also stretch others.", "The vibrations are calculated without spin–orbit coupling, which can shift them with such heavy atoms.", "Stability away from Γ wasn't calculated.", "The remaining notes are on the crystal's structure and ground state.", "The ground state's two gaps alone don't show whether spin–orbit coupling has inverted the bands.", "Without spin–orbit coupling, the gap in r²SCAN+rVV10 of a compound of Pb, Bi or Po can be far wider than the real one, as it is in PbTe and Bi₂Te₃.", "With spin–orbit coupling a gap in r²SCAN+rVV10 is usually too narrow, unless the bands are inverted, so it needn't be nearer the real one than the gap without."], "caution": "Some of these results are doubtful; see the notes after them.", "structure": {"cell": {"a": 4.206, "c": 30.29}, "sites": [["Bi", "3a", 0, 0, 0], ["Sb", "3a", 0, 0, 0.2211], ["Te", "3a", 0, 0, 0.3928], ["Te", "3a", 0, 0, 0.8311], ["S", "3a", 0, 0, 0.6092]], "relaxed_in": "r²SCAN+rVV10", "starting_structure": "a calculated one, made by putting other elements into a structure from the Materials Project or the Crystallography Open Database and relaxing it with the learned potential PET-OMat"}, "values": {"lines_allowed_by_symmetry": 8, "strongest_line_cm-1": null, "strongest_line_percent_of_area": null, "strongest_line_efficiency_1e-9_per_cm_per_sr": null, "total_efficiency_1e-9_per_cm_per_sr": null, "lines": [{"frequency_cm-1": 38, "symmetry": "E", "area_percent_of_strongest": null, "kinetic_energy_and_motion": "Sb 40%, Te 33%, Bi 28%"}, {"frequency_cm-1": 66, "symmetry": "A1", "area_percent_of_strongest": null, "kinetic_energy_and_motion": "Te 55%, Bi 23%, Sb 22%"}, {"frequency_cm-1": 77, "symmetry": "E", "area_percent_of_strongest": null, "kinetic_energy_and_motion": "Te 40%, Bi 25%, Sb 21%"}, {"frequency_cm-1": 116, "symmetry": "E", "area_percent_of_strongest": null, "kinetic_energy_and_motion": "Te 68%, Sb 18%; stretches Bi–Te and Sb–Te"}, {"frequency_cm-1": 153, "symmetry": "A1", "area_percent_of_strongest": null, "kinetic_energy_and_motion": "Te 61%, Bi 35%; stretches Bi–Te"}, {"frequency_cm-1": 166, "symmetry": "E", "area_percent_of_strongest": null, "kinetic_energy_and_motion": "S 80%, Te 19%"}, {"frequency_cm-1": 179, "symmetry": "A1", "area_percent_of_strongest": null, "kinetic_energy_and_motion": "Sb 46%, Te 42%; stretches Sb–Te"}, {"frequency_cm-1": 205, "symmetry": "A1", "area_percent_of_strongest": null, "kinetic_energy_and_motion": "S 89%"}], "optical_modes_by_where_symmetry_allows_them": {"Raman and infrared": "4A1 + 4E"}, "mean_electronic_permittivity": 20.49}, "ground_state": {"method": "r²SCAN+rVV10", "program": "dft", "energy_above_hull_meV_per_atom": 5, "magnetic_order": "none"}, "notes_on_the_results": {"notes": ["In r²SCAN+rVV10 the least direct gap is only 0.46 eV, under our limit of 0.7 eV, below which a response of third order depends strongly on the gap, and may not be converged. So the lines' areas are unsettled, and nothing that rests on them counts as a value.", "Its lines under 50 cm⁻¹ aren't counted among the strongest, in the shares or in the efficiencies. They lie close to the laser's own line, and their areas go nearly as the inverse square of an unsure frequency. As calculated, and in percent of the strongest line above 50 cm⁻¹, the area is 33 at 38 cm⁻¹.", "By the unsettled areas, the line of largest area above 50 cm⁻¹, at 116 cm⁻¹ and of symmetry E, has an efficiency of 281372 × 10⁻⁹ per cm and steradian, and 60% of the area of all the transverse lines above 50 cm⁻¹. Together, they have 470458 × 10⁻⁹ per cm and steradian.", "For the three strongest lines above 50 cm⁻¹ by the unsettled areas, the sites with at least 15% of the kinetic energy are: Te1 (39%), Te2 (28%) and Sb (18%) in the E line at 116 cm⁻¹; Te2 (35%), Bi (23%), Sb (22%) and Te1 (20%) in the A1 line at 66 cm⁻¹; Sb (46%) and Te2 (39%) in the A1 line at 179 cm⁻¹. An element's sites are numbered in the structure's order.", "With a least direct gap of only 0.46 eV in r²SCAN+rVV10, the Raman strengths are rough, and in our test a gap of 1.2 eV gave ZnO the wrong strongest line. They grow fast as a gap narrows, so any error in the gap shows in them, and a laser of 2.33 eV that is near the real gap, or above it, gives other strengths, by resonance.", "Polar modes are given at their transverse frequencies, with only the Raman area that is scattered within about 15 cm⁻¹ of those. Their longitudinal and oblique waves scatter at other frequencies, up to 229 cm⁻¹, and are left out of the lines, the total and the shares.", "The remaining notes are on the crystal's structure and ground state.", "The crystal's relaxation moved far from the starting structure."]}, "run_times": {"this_property": ["r²SCAN+rVV10 finite-difference Γ-point phonons with their ground state (5 atoms, 338 k-points): 47 s on 16 vCPUs (AMD EPYC).", "r²SCAN DFPT permittivity and Born charges with their ground state (5 atoms, 338 k-points, further k-points of its own for the field's response): 49 s on 16 vCPUs (AMD EPYC).", "r²SCAN DFPT Raman tensors and χ⁽²⁾ with their ground state (5 atoms, 6×6×6 k-mesh, 10×10×10 k-mesh for the density and further k-points of its own for the field's response): 4.1 min on 16 vCPUs (AMD EPYC).", "Together these used 92 vCPU-minutes."]}}